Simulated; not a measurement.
{"formula": "MgZn4O5", "space_group": "P3m1", "property": "point defect", "of": {"defect": "O vacancy", "site": ["O", "1b", "1/3", "2/3", 0.8227]}, "method": {"name": "r²SCAN supercell at one k-point, searched from several starting structures in PBEsol, corrected for its size, and set against HSE06's band edges", "program": "VASP 6.6.1, with our DFT code for the band edges and the permittivity, and pydefect 0.10.1 for the correction", "known_error": "Seven anion vacancies' levels were 0.6 eV from measured ones on average; formation energies were 0.5 eV off for Schottky and Frenkel pairs, nearly all in halides, and a like calculation of neutral oxygen vacancies was 0.8 eV off."}, "notes": ["The remaining notes are on the crystal's structure and ground state.", "The gap of an oxide of Zn, Cd, In or tetravalent Sn in r²SCAN is often half the real one."], "caution": "Some of these results are doubtful; see the notes after them.", "values": {"host_band_gap_eV": 2.73, "stable_charges": [2, 0], "further_charges_may_be_stable": true, "transition_levels": [{"charges": "+2/0", "above_valence_band_eV": 1.54, "below_conduction_band_eV": 1.18}], "formation_energy_with_fermi_level_at_valence_band_top_eV": {"+2": -2.32, "+1": -0.56, "0": 0.76}, "formation_energy_with_fermi_level_in_mid_gap_eV": 0.41, "growth_for_these_energies": {"favours_the_defect": "most", "chemical_potentials_from_elements_at_0_K_eV": {"O": -3.27}, "in_equilibrium_with": ["the phases into which the crystal would decompose, in its place", "elemental Zn", "solid ZnO from the Materials Project"]}, "opposite_growth": {"chemical_potentials_from_elements_at_0_K_eV": {"O": -1.1}, "in_equilibrium_with": ["the phases into which the crystal would decompose, in its place", "O₂ gas at 1000 K and 1 bar"], "adds_to_formation_energy_eV": 2.17}, "capture_of_a_carrier": {"charge_before": 1, "captures": "electron", "zero_phonon_line_eV": 1.41, "relaxation_energy_eV": 1.01, "mean_phonon_energy_meV": 35, "huang_rhys_factor": 28.5, "classical_barrier_to_nonradiative_capture_eV": 0.04, "emission_peak_if_radiative_eV": null, "emission_width_at_300_K_eV": null}}, "structure": {"cell": {"a": 3.245, "c": 25.895}, "sites": [["Mg", "1a", 0, 0, 0], ["Mg", "1a", 0, 0, 0.1993], ["Zn", "1a", 0, 0, 0.3981], ["Zn", "1a", 0, 0, 0.5985], ["Zn", "1a", 0, 0, 0.799], ["Zn", "1b", "1/3", "2/3", 0.0984], ["Zn", "1b", "1/3", "2/3", 0.2978], ["Zn", "1b", "1/3", "2/3", 0.4983], ["Zn", "1b", "1/3", "2/3", 0.6988], ["Zn", "1b", "1/3", "2/3", 0.8992], ["O", "1a", 0, 0, 0.1229], ["O", "1a", 0, 0, 0.3215], ["O", "1a", 0, 0, 0.522], ["O", "1a", 0, 0, 0.7224], ["O", "1a", 0, 0, 0.9235], ["O", "1b", "1/3", "2/3", 0.0221], ["O", "1b", "1/3", "2/3", 0.2214], ["O", "1b", "1/3", "2/3", 0.4218], ["O", "1b", "1/3", "2/3", 0.6222], ["O", "1b", "1/3", "2/3", 0.8227]], "relaxed_in": "r²SCAN", "starting_structure": "a calculated one from the Materials Project"}, "ground_state": {"method": "r²SCAN", "program": "our DFT code", "energy_above_hull_meV_per_atom": 22, "magnetic_order": "none"}, "notes_on_the_results": {"notes": ["Charges from +2 to 0 were calculated, in a supercell of 180 atoms whose images lie 9.7 Å apart. There, at one mean-value k-point, away from Γ, VASP relaxed nine defect structures with PBEsol, and then, with r²SCAN, the best at each charge that the defect held. A relaxation stops, often at its first step in the second functional, once it is predicted to gain under 4 meV more in the first or 8 meV in the second, and that gain is counted. One that runs out of steps may have up to 50 meV left. The size correction (after Kumagai and Oba) uses a static permittivity of 8.1 to 8.7 by axis. Of three sites it is on the one that is lowest at a charge of +2, by 0.06 and 1.61 eV in PBEsol. Its other charges were started only there, and on another site its levels may differ. Of the ten sites that O has, only three were calculated.", "Aligned by the mean electrostatic potential, HSE06's valence-band top lies 0.92 eV below r²SCAN's, and its conduction-band bottom 0.35 eV above r²SCAN's, whose gap is 1.45 eV with the supercell's settings. Unless it is said below, a deep level stays put while those edges move, so its depth changes by that edge's shift.", "The level (+2/0) takes more than one electron at once (negative U), and there the charge +1 lies 0.22 eV higher.", "At a charge of +2, its 4 nearest Zn (at first 1.97 Å away) move about 0.45 Å outwards. At a charge of 0, its 4 nearest Zn (at first 1.97 Å away) move about 0.2 Å inwards.", "These energies put the crystal 22 meV per atom above its competing phases of other formulas, which is within the functional's error, so it is taken as level with them, which narrows the chemical potentials' range or fixes them.", "At a charge of +1 the defect can capture an electron from the conduction-band bottom, which frees 1.41 eV. The atoms then move, by 5.7 amu^½ Å in mass-weighted distance, and give 1.01 eV to phonons, so the emission peaks at 0.40 eV. Of that relaxation, 0.05 eV is the correction for the cell's size, mostly for the ions' polarisation beyond it. The motion and its forces are only those within the cell. By the forces that set off that motion, the phonons' mean energy is 35 meV, and so the Huang–Rhys factor is 28. That makes the band 0.45 eV wide at half its height in the cold, and 0.58 eV at 300 K. The two states' parabolas cross 0.04 eV up, which is the classical barrier to capture without light. Any error in HSE06's gap passes into these energies. This capture is at the level (+1/0), 1.32 eV above the valence-band top and 1.41 eV below the conduction-band bottom. That isn't among the levels above, since the state at a charge of +1 misses being stable by 0.22 eV where it comes nearest. In that state, with one unpaired electron, its 4 nearest Zn (at first 1.97 Å away) move about 0.1 Å outwards. Stiff modes rule the phonons' mean energy, so the Huang–Rhys factor is a lower bound. By these energies so much of what the capture frees goes to phonons that it would hardly give light, so its peak and width are only for information. In our tests in GaN, this method's emission peaks were 0.15 to 0.9 eV too low.", "No run was made at a negative charge, since the search stops where PBEsol shows no level of the defect's own for more electrons, so such a state isn't ruled out.", "O₂ is taken as no richer than at 1000 K and 1 bar, and all else is at 0 K. With the Fermi level less than 1.16 eV above the valence-band top its energy is below zero, so it would form until it had pushed the Fermi level back.", "HSE06 often makes so wide a gap too narrow, by a few tenths of an eV or, in the widest, by over 2 eV, so levels may lie further from one edge or both than is given, and one just inside the true gap may be missed. The edges' error also passes into the formation energies of charged states, and of those with a shallow or localised carrier."]}, "run_times": {"this_property": ["Our DFT code, r²SCAN single point (20 atoms, 49 k-points): 9 s on 4 vCPUs (AMD EPYC).", "Our DFT code, HSE06 single point (20 atoms, 144 k-points): 2.2 min on 16 vCPUs (AMD EPYC).", "Our DFT code, r²SCAN single point with band energies (20 atoms, 144 k-points, bands at 4 k-points): 19 s on 4 vCPUs (AMD EPYC).", "Our DFT code, r²SCAN DFPT Γ-point phonons, permittivity and Born charges with their ground state (20 atoms, 144 k-points, further k-points of its own for the field's response): 92 s on 16 vCPUs (AMD EPYC).", "pydefect, finite-size charge corrections, 9 runs: 3 to 5 s each on 4 vCPUs, summing to 36 s.", "Its runs, timed or not, include those on the perfect crystal, and any on an element, but not those behind its hull of competing phases."]}}